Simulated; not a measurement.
{"film": "amorphous SiOₓ with x = 1.75", "gas": "H₂", "method": "Plane-wave PAW DFT in VASP 6.6.1, at Γ, in fixed periodic cells with one neutral molecule or atom of the gas. The learned potential PET-MAD-S 1.6, with D3, proposed the sites and paths, and chose the optimiser's steps. Any structure here was then relaxed on r²SCAN+rVV10's own forces, with a cutoff of 400 eV and VASP's standard PAW datasets for most non-metals. Those settings also gave the vibrations, and leave multiple bonds such as N₂'s about 1% too long. Energies are single points at those structures, with more accurate datasets and a cutoff of 600 eV, in r²SCAN+rVV10, rev-vdW-DF2, PBE0-D3(BJ) and r²SCAN. The last lacks long-range dispersion, and any of them may prefer another site or path than the first's. Spin is assumed to be absent. Energies have no zero-point or thermal term, unless they say so.", "cells": "The film is modelled by 5 periodic cells, with no surface, which were chosen from 12 for a low energy and a wide gap. Each was built from chosen groups, with no dangling bond, by Wooten, Winer and Weaire's bond switching on our own rough springs, at a chosen 2.2 g/cm³, so its chemistry is assumed, and a deposited film has more defects. The learned potential PET-MAD-S 1.6 then relaxed each, with or without a brief anneal, and kept whichever of 30 or more local disturbances lowered it, and r²SCAN+rVV10 relaxed it to zero stress. This case tried 5 of them, with their atoms relaxed again in VASP.", "check_against_measurements": "This case has no verdict of its own. r²SCAN+rVV10's medians, with zero-point energy, were compared with measurements by marks that were set beforehand. For He, Ne, H₂, O₂, Ar and N₂ in plain, melt-quenched amorphous SiO₂ they're 0.07 eV from silica glass's heats of solution on average, and five bind too strongly. That passes the mark of 0.1 eV, but is 64% of their mean size, so it shows little more than that they're small. SiO₂ of ordinary density that was built by bond switching does the same.", "known_errors": "These are in r²SCAN+rVV10, with percentages of the values' mean size. A case's cells scatter by 0.12 eV (33%) on average, as a standard deviation, so a median of five is itself rough. In cells of 22 films, nearly all of light elements, eight k-points, relaxing at the final settings, or single points in a second code (our DFT code) each moved the value by at most 0.006 eV (under 2%) on average, as did eight copies of the cell with one molecule, in the learned potential. A harder search from another seed found a site more than 0.05 eV lower in 1 of 30 cells, by 0.38 eV (57% of that one).", "film_alone": {"atoms_in_a_cell": {"Si": 40, "O": 70}, "density_g_per_cm3": 2.25, "median_gap_at_Γ_eV": {"r²SCAN+rVV10": 4.66, "rev-vdW-DF2": 4.25, "PBE0-D3(BJ)": 6.37, "r²SCAN": 4.71}}, "definitions": "A cell's energy of solution is that of moving one molecule or atom from the vacuum to the lowest site found in that cell, and is negative where it binds. The gas has to stay whole, with no new covalent bond, though it may bind to a metal's ion, and H₂O, NH₃, HF and H₂ to any cation. The potential relaxed it from dozens of starts in each cell, and r²SCAN+rVV10 from the lowest few of those. A real film also has rare sites that cells so small lack, which could hold the first of a gas more tightly. The gas's vibrations are harmonic, with the film held. One whose force constant is negative or under 0.05 eV/Å² is listed as soft, and is raised to that wherever it's used. The film's strain energy is that of its atoms as they stand, with the gas taken away, minus the relaxed film's. Two of the film's atoms count as bonded up to 0.33 Å beyond their covalent radii's sum, but not a metal to a metal, Si or Ge, nor two cations that only share an edge. A bond is listed as broken or made only if their distance also changes by more than 0.5 Å.", "cells_with_a_value": 5, "free_gas_in_r²SCAN+rVV10": {"bonds_Å": [0.742], "wavenumbers_per_cm": [4400]}, "median_energy_of_solution_eV": {"r²SCAN+rVV10": -0.13, "rev-vdW-DF2": -0.14, "PBE0-D3(BJ)": -0.16, "r²SCAN": -0.05}, "methods_with_dispersion_agree": {"on_the_sign": true, "spread_eV": 0.03, "as_a_percent_of_r²SCAN+rVV10's": 23}, "r²SCAN+rVV10's_median_with_the_gas's_zero-point_energy_eV": -0.08, "by_cell": {"cell 1": {"energy_above_the_free_gas_eV": {"r²SCAN+rVV10": -0.14, "rev-vdW-DF2": -0.15, "PBE0-D3(BJ)": -0.16, "r²SCAN": -0.05}, "r²SCAN+rVV10": {"zero-point_energy_above_the_free_gas's_eV": 0.05, "gas's_wavenumbers_per_cm": ["soft", "soft", 140, 180, 240, 4350], "gas's_bonds_Å": [0.747], "nearest_contacts_Å": "H···O 2.94, H···O 3.02, H···O 3.12, H···O 3.17, H···O 3.19, H···O 3.20", "gas's_Bader_charge": 0.01, "from_its_centre_to_the_untouched_film's_nearest_atom_Å": 3.14, "film's_largest_move_Å": "O 0.02", "film's_strain_energy_eV": 0.0, "film's_bonds_changed": "none", "gas's_atoms_from_its_centre_Å": "H -0.05 0.27 0.25; H 0.05 -0.27 -0.25", "film's_atoms_within_4_Å_of_that_centre": "O 3.00 0.44 0.86; O -0.98 -2.49 1.81; O 2.16 2.28 -0.79; O 1.43 -2.82 -0.74; O -2.93 -1.40 0.55; O -1.16 -2.99 -0.77; Si -2.01 -2.72 0.58; O 0.95 0.87 3.23; Si 3.31 1.17 -0.54; O -3.10 -0.30 -1.74; Si 3.17 -1.05 1.50; O 3.25 0.09 -1.76; O 2.18 -1.33 2.76; Si -1.02 -1.73 3.26; O 0.32 2.61 -2.79; Si 1.02 -0.69 3.69; O -2.12 -0.53 3.29; Si 2.89 -2.73 -0.05; Si 0.20 -3.83 -1.05"}}, "cell 2": {"energy_above_the_free_gas_eV": {"r²SCAN+rVV10": -0.14, "rev-vdW-DF2": -0.14, "PBE0-D3(BJ)": -0.16, "r²SCAN": -0.05}, "r²SCAN+rVV10": {"zero-point_energy_above_the_free_gas's_eV": 0.05, "gas's_wavenumbers_per_cm": ["soft", "soft", 140, 230, 250, 4350], "gas's_bonds_Å": [0.747], "nearest_contacts_Å": "H···O 2.72, H···O 2.83, H···O 3.00, H···O 3.07, H···O 3.08, H···O 3.11", "gas's_Bader_charge": 0.0, "from_its_centre_to_the_untouched_film's_nearest_atom_Å": 3.08, "film's_largest_move_Å": "O 0.02", "film's_strain_energy_eV": 0.0, "film's_bonds_changed": "none", "gas's_atoms_from_its_centre_Å": "H -0.35 0.11 -0.06; H 0.35 -0.11 0.06", "film's_atoms_within_4_Å_of_that_centre": "O 2.71 -1.41 0.41; O -2.31 1.67 1.25; O 1.76 2.25 1.43; O -0.10 3.21 -0.09; O -2.57 -1.75 -0.82; O 0.67 -2.99 1.11; O 2.05 2.23 -1.29; O -0.99 -1.69 2.67; Si 1.51 3.00 0.01; O 1.82 0.07 -2.83; O -0.47 1.27 -3.09; Si -1.41 2.08 2.54; Si 2.15 -2.94 0.43; Si 2.87 1.13 -2.17; Si -3.57 -0.57 -1.35; Si 0.55 0.27 -3.82; O -2.92 0.35 -2.52; O -0.74 -3.54 -1.39; O -2.16 2.73 -1.74; Si 0.87 2.61 2.76; Si -2.03 1.64 -2.94; Si -0.29 -3.13 2.39; O -1.58 0.81 3.56"}}, "cell 3": {"energy_above_the_free_gas_eV": {"r²SCAN+rVV10": -0.13, "rev-vdW-DF2": -0.14, "PBE0-D3(BJ)": -0.16, "r²SCAN": -0.05}, "r²SCAN+rVV10": {"zero-point_energy_above_the_free_gas's_eV": 0.05, "gas's_wavenumbers_per_cm": ["soft", "soft", 150, 200, 210, 4360], "gas's_bonds_Å": [0.746], "nearest_contacts_Å": "H···O 2.73, H···O 2.99, H···O 3.08, H···O 3.11, H···O 3.12, H···O 3.30", "gas's_Bader_charge": 0.0, "from_its_centre_to_the_untouched_film's_nearest_atom_Å": 3.08, "film's_largest_move_Å": "O 0.07", "film's_strain_energy_eV": 0.0, "film's_bonds_changed": "none", "gas's_atoms_from_its_centre_Å": "H 0.31 0.13 0.16; H -0.31 -0.13 -0.16", "film's_atoms_within_4_Å_of_that_centre": "O 2.47 1.58 0.99; O -2.92 1.23 0.41; O 2.58 1.27 -1.58; O -0.75 0.47 -3.18; O 2.00 -0.25 2.76; O -1.89 2.36 -1.66; O 1.20 -2.53 -2.10; O 0.80 -2.95 1.70; Si -0.94 2.07 -2.90; O -1.49 -2.05 2.68; O 0.55 2.64 -2.62; Si -2.73 2.67 -0.32; Si 3.42 1.75 -0.31; Si -3.48 0.40 1.68; Si 2.87 1.08 2.49; Si -0.01 -2.53 3.05; O -3.50 -1.22 1.46"}}, "cell 4": {"energy_above_the_free_gas_eV": {"r²SCAN+rVV10": -0.13, "rev-vdW-DF2": -0.13, "PBE0-D3(BJ)": -0.15, "r²SCAN": -0.04}, "r²SCAN+rVV10": {"zero-point_energy_above_the_free_gas's_eV": 0.05, "gas's_wavenumbers_per_cm": ["soft", 120, 160, 230, 280, 4350], "gas's_bonds_Å": [0.746], "nearest_contacts_Å": "H···O 2.78, H···O 2.99, H···O 3.07, H···O 3.08, H···O 3.11, H···Si 3.20", "gas's_Bader_charge": 0.0, "from_its_centre_to_the_untouched_film's_nearest_atom_Å": 3.04, "film's_largest_move_Å": "O 0.03", "film's_strain_energy_eV": 0.0, "film's_bonds_changed": "none", "gas's_atoms_from_its_centre_Å": "H -0.10 0.19 -0.30; H 0.10 -0.19 0.30", "film's_atoms_within_4_Å_of_that_centre": "O 2.45 -1.25 1.32; O -2.55 1.24 1.24; O 1.77 -2.52 -0.90; O 2.32 1.07 -1.98; O -3.08 -1.03 0.03; Si 2.92 -1.61 -0.19; O 0.00 2.23 -2.50; O -0.43 2.07 2.71; Si -1.83 1.25 2.69; O -1.47 -0.27 3.14; Si -3.53 0.52 0.17; O 1.87 0.69 2.97; O -3.38 1.27 -1.26; Si 3.60 0.29 -1.30; O -1.49 3.51 -0.64; Si 1.47 1.82 -3.14; Si 3.08 -0.24 2.43"}}, "cell 5": {"energy_above_the_free_gas_eV": {"r²SCAN+rVV10": -0.13, "rev-vdW-DF2": -0.15, "PBE0-D3(BJ)": -0.15, "r²SCAN": -0.05}, "r²SCAN+rVV10": {"zero-point_energy_above_the_free_gas's_eV": 0.05, "gas's_wavenumbers_per_cm": ["soft", 120, 180, 200, 290, 4350], "gas's_bonds_Å": [0.746], "nearest_contacts_Å": "H···O 2.85, H···O 3.10, H···O 3.13, H···O 3.16, H···O 3.19, H···Si 3.21", "gas's_Bader_charge": 0.0, "from_its_centre_to_the_untouched_film's_nearest_atom_Å": 3.07, "film's_largest_move_Å": "O 0.02", "film's_strain_energy_eV": 0.0, "film's_bonds_changed": "none", "gas's_atoms_from_its_centre_Å": "H 0.16 0.00 0.34; H -0.16 0.00 -0.34", "film's_atoms_within_4_Å_of_that_centre": "O -0.39 -1.75 2.52; O 0.11 3.13 0.15; O 2.93 -0.80 -0.97; O 1.56 -2.81 -0.58; Si -1.04 -2.77 1.42; O -2.45 -2.12 0.90; O -0.13 0.73 3.33; O 2.54 -1.73 1.57; O 2.50 2.27 0.81; O 1.81 2.46 -1.73; Si 2.85 -2.06 0.01; Si 1.67 3.14 -0.27; Si 0.20 -3.64 -0.37; Si -0.69 -0.73 3.74; O -1.27 2.87 2.46; Si -1.05 3.70 1.10"}}}, "run_times": ["r²SCAN+rVV10 relaxation and vibrations of the free gas, in VASP (2 atoms): 198 s on 16 vCPUs (AMD EPYC).", "single points in r²SCAN+rVV10, then rev-vdW-DF2, then r²SCAN, then PBE0-D3(BJ), in VASP, 16 runs (2 to 112 atoms): 162 to 1,700 s each on 16 vCPUs (AMD EPYC, Intel Xeon).", "r²SCAN+rVV10 relaxation of the film alone, in VASP, 6 runs (110 atoms): 211 to 308 s each on 16 vCPUs (AMD EPYC, Intel Xeon).", "the search for sites and paths with the learned potential PET-MAD-S 1.6, 5 runs (112 atoms): 1,276 to 4,029 s each on 16 vCPUs (AMD EPYC, Intel Xeon).", "r²SCAN+rVV10 relaxation of the gas at a site, in VASP, 20 runs (112 atoms): 156 to 1,034 s each on 16 vCPUs (AMD EPYC, Intel Xeon).", "r²SCAN+rVV10 search for the saddle at a top, in VASP, 18 runs (112 atoms): 288 to 1,669 s each on 16 vCPUs (AMD EPYC).", "r²SCAN+rVV10 relaxations from both sides of the highest top, in VASP, 5 runs (112 atoms): 828 to 1,569 s each on 16 vCPUs (AMD EPYC, Intel Xeon).", "single points in r²SCAN+rVV10, in VASP, 10 runs (110 atoms): 242 to 412 s each on 16 vCPUs (AMD EPYC, Intel Xeon).", "r²SCAN+rVV10 vibrations of the gas in the held film, in VASP, 10 runs (112 atoms): 499 to 1,043 s each on 16 vCPUs (AMD EPYC, Intel Xeon)."]}